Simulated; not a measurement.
{"material": "amorphous SiO₂/largely crystalline HfO₂ with an oxide layer of 75% Li and 25% Pr", "family": "dipole layers between amorphous silica and largely crystalline hafnia", "design": {"dopant": "Pr", "codopant": "Li", "share": 75}, "added_cations_1e14_per_cm2": {"Li": 5.44, "Pr": 1.81}, "method": "Learned potentials made this structure. NEP89 quenched the two films, and PET-MAD relaxed them, and then, with every mass set to 25 u, melted the middle of the stack at 5000 K, held it at 3200 K for 4.5 ps, cooled it to 1400 K in 9 ps and then to 100 K, and relaxed it. r²SCAN in our DFT code at 500 eV (PAW, Γ point, dipole correction) then relaxed it for up to 12 steps, towards 0.12 eV/Å. Atoms tagged 0 stayed where the potentials put them, and those tagged 2 moved as one body. The undoped stacks' and crystalline oxides' values were calculated beforehand in our DFT code, with the same PAW files. A threshold shift is the vacuum step of a blank, which is the same stack with a layer of HfO₂, less this stack's. The learned potential is poor for open 4f shells, so it melted La in place of Pr, and only the DFT relaxation tells the two apart. There Pr is trivalent, with its 4f electrons held in the core, so their levels are left out of the gap.", "check_against_measurements": "This method missed its check: for six elements, differences between mean shifts were 0.32 V off, where 0.25 was allowed and predicting no change gives 0.44. That supports a large change's direction, and not its size. The other quantities are unchecked. No measured shift was compared for Li. No measured shift was compared for Pr.", "limits": "There is no silicon channel, gate metal or fixed charge, and the layer was put at the interface by hand. The potentials have no explicit long-range electrostatics. PET-MAD's energies favour large dipoles more than r²SCAN's do, so it probably exaggerates differences between layers. The slab's free faces can set its gap. The melt's height is fixed by an assumed volume for each oxide, which the added thickness mostly repeats.", "note": "This is one small glass. Its step scatters from glass to glass by 0.6 to 1.2 V, depending on the layer, so only the mean of many is a prediction. A state's shares are as our DFT code divides it among the atoms, and another division would give other shares.", "caution": "Some of these results are doubtful; see the notes after them.", "zero_of_the_shifts": "The blank only adds HfO₂ to HfO₂, which should shift nothing, yet its vacuum step lies 0.26 ± 0.05 V from that of the stack with no layer, for an unknown cause. So the zero of these shifts is unsure by about that much, and those from the blank were mostly more negative than the measured ones.", "threshold_shift_of_all_cells_V": {"mean": -0.906, "standard_error": 0.068, "cells": 128, "mean_from_the_stack_with_no_layer": -0.641}, "r2SCAN": {"vacuum_step_hafnia_less_silica_eV": -0.277, "slab_gap_eV": 3.999, "highest_filled_state_shares": {"O": 0.94, "Si": 0.01, "Hf": 0.04, "Li": 0.01, "Pr": 0.01}, "lowest_empty_state_shares": {"O": 0.47, "Si": 0.0, "Hf": 0.52, "Li": 0.0, "Pr": 0.0}, "threshold_shift_V": -0.27, "largest_force_left_eV_per_angstrom": 0.075, "dopants": {"Li": {"effective_coordination_number": 3.28, "oxygen_bond_angstrom": 1.935, "share_of_its_oxygens_on_Si": 0.6, "share_of_its_oxygens_on_Hf": 0.7}, "Pr": {"effective_coordination_number": 4.58, "oxygen_bond_angstrom": 2.352, "share_of_its_oxygens_on_Si": 0.6, "share_of_its_oxygens_on_Hf": 0.8}}, "Si_O_Si_bridges": 40, "oxygens_on_one_Si": 17, "O_O_bonds": 0}, "structure_from_the_learned_potentials": {"cell_angstrom": [10.5, 10.5, 28.0], "elements": "O O Si Si O O O O O Si O O O Si Si Si O O Si O Si O O Si O Si O Si O O O O O O O Si Si O Si O Si Si Si O O O Si Si O Si O O O O Si O O Si O O O O O O Si O O O O O Si O Hf O O O O Hf Hf Hf O O O O O Hf O Hf O Hf O O O O Hf Hf O O Hf O O O Hf Hf Hf O O O O Hf O O Hf O O Hf Hf O O O O O O O O Hf O Hf O O O O Hf O O O Hf Hf O Hf O O Hf O Li O O Li Pr O Li Li O O O Pr Li Li", "tags": "01011100010100111110101100111011011000000010000101000001101110110101001122121222111121212111222212121112122211222112112212211112111212212221121211111111111111", "positions_angstrom": [[4.548, 9.423, 6.404], [9.743, 3.681, 9.445], [1.286, 8.733, 9.013], [2.394, 1.761, 9.456], [7.582, 2.15, 11.882], [5.364, 0.935, 12.655], [8.358, 1.677, 8.575], [8.595, 7.397, 7.868], [8.01, 4.345, 7.68], [3.971, 6.382, 10.365], [7.079, 8.586, 5.915], [2.14, 3.896, 12.978], [4.397, 6.359, 8.791], [4.321, 5.8, 7.295], [3.143, 0.848, 16.586], [6.529, 0.979, 11.528], [9.032, 8.767, 10.202], [1.119, 7.723, 12.767], [2.051, 8.56, 11.727], [0.946, 1.65, 8.557], [9.367, 7.427, 9.328], [2.76, 8.645, 8.326], [7.207, 10.013, 11.5], [7.538, 3.524, 12.945], [8.089, 6.135, 5.688], [7.242, 4.876, 6.335], [8.72, 8.21, 12.781], [1.984, 4.222, 11.423], [6.979, 2.568, 14.278], [6.336, 0.711, 5.433], [6.369, 7.036, 13.421], [3.181, 5.041, 10.729], [6.229, 2.314, 7.472], [9.654, 10.469, 18.562], [6.277, 4.371, 12.372], [0.662, 1.818, 6.946], [0.393, 9.435, 6.339], [3.767, 2.085, 8.406], [6.037, 2.273, 5.874], [2.039, 2.406, 6.37], [8.977, 3.139, 8.143], [6.831, 1.205, 8.472], [9.531, 0.48, 14.129], [0.237, 0.528, 6.04], [6.647, 10.227, 7.852], [4.456, 2.57, 5.734], [3.451, 2.866, 6.989], [8.683, 9.356, 11.704], [1.895, 8.942, 5.897], [5.626, 5.808, 12.691], [9.952, 2.892, 6.861], [6.951, 3.549, 5.363], [3.434, 4.455, 7.271], [9.718, 8.455, 5.745], [8.378, 7.651, 6.28], [6.06, 1.157, 9.922], [1.917, 2.876, 10.526], [3.227, 8.516, 6.752], [9.504, 0.12, 12.448], [1.242, 9.315, 10.517], [0.254, 10.159, 14.756], [3.613, 6.975, 6.424], [2.701, 9.577, 12.82], [5.316, 6.398, 11.214], [6.135, 9.835, 6.354], [8.909, 6.12, 10.181], [0.512, 7.299, 9.19], [10.41, 4.606, 15.758], [0.296, 9.447, 7.952], [5.799, 5.492, 6.729], [9.626, 4.743, 10.646], [3.056, 0.574, 10.254], [1.523, 0.002, 21.108], [5.358, 8.756, 20.628], [1.971, 1.927, 16.908], [0.155, 0.005, 22.58], [8.204, 7.156, 15.302], [9.36, 1.751, 22.208], [1.523, 7.002, 21.106], [9.36, 8.75, 22.21], [8.162, 8.708, 17.541], [1.174, 7.949, 18.141], [6.678, 6.63, 18.958], [9.334, 1.964, 17.138], [5.403, 7.004, 22.586], [5.145, 7.426, 14.983], [8.215, 0.001, 22.636], [1.714, 8.773, 14.533], [2.635, 1.752, 20.824], [7.694, 6.62, 17.059], [4.453, 5.576, 13.823], [8.207, 4.549, 14.104], [0.156, 7.004, 22.581], [8.215, 3.502, 22.635], [4.108, 8.75, 22.211], [6.772, 7.002, 21.112], [5.608, 6.351, 16.62], [0.108, 5.257, 20.623], [9.812, 8.488, 18.726], [7.883, 1.752, 20.824], [1.647, 0.006, 19.038], [9.685, 2.087, 14.144], [5.966, 0.855, 14.742], [1.523, 3.502, 21.107], [2.895, 9.069, 18.314], [8.214, 7.001, 22.637], [5.404, 0.003, 22.585], [7.884, 5.253, 20.823], [0.594, 7.292, 15.396], [0.473, 1.665, 18.388], [7.886, 8.751, 20.824], [5.404, 3.503, 22.587], [4.107, 5.251, 22.213], [9.536, 6.518, 18.106], [6.478, 1.49, 16.665], [4.108, 1.75, 22.213], [5.582, 2.043, 18.477], [4.049, 0.492, 17.919], [0.109, 8.756, 20.624], [5.357, 5.256, 20.629], [2.47, 5.188, 16.792], [0.155, 3.503, 22.579], [2.963, 3.502, 22.635], [8.126, 0.075, 14.959], [4.025, 1.445, 15.34], [8.784, 3.399, 15.67], [4.424, 3.728, 18.081], [6.772, 0.001, 21.113], [6.815, 0.342, 18.927], [1.143, 3.397, 19.01], [7.93, 4.635, 16.971], [2.963, 0.001, 22.635], [0.716, 6.046, 16.88], [0.108, 1.756, 20.622], [2.636, 8.752, 20.82], [3.756, 7.305, 18.622], [9.359, 5.251, 22.209], [6.772, 3.502, 21.112], [5.357, 1.757, 20.629], [4.93, 5.718, 18.504], [5.756, 9.35, 15.039], [2.962, 7.001, 22.634], [8.023, 0.236, 17.35], [2.635, 5.252, 20.822], [8.28, 4.632, 18.897], [8.907, 4.1, 11.922], [6.838, 3.414, 19.085], [4.462, 0.041, 9.306], [3.156, 4.022, 14.947], [3.11, 7.665, 10.858], [9.564, 2.075, 12.074], [2.576, 3.658, 17.941], [3.259, 7.676, 15.079], [0.613, 5.088, 11.195], [2.536, 9.825, 16.374], [9.639, 6.342, 13.669], [3.549, 0.542, 12.067], [7.606, 8.617, 14.285]]}, "structure_after_r2SCAN": {"cell_angstrom": [10.5, 10.5, 28.0], "elements": "O O Si Si O O O O O Si O O O Si Si Si O O Si O Si O O Si O Si O Si O O O O O O O Si Si O Si O Si Si Si O O O Si Si O Si O O O O Si O O Si O O O O O O Si O O O O O Si O Hf O O O O Hf Hf Hf O O O O O Hf O Hf O Hf O O O O Hf Hf O O Hf O O O Hf Hf Hf O O O O Hf O O Hf O O Hf Hf O O O O O O O O Hf O Hf O O O O Hf O O O Hf Hf O Hf O O Hf O Li O O Li Pr O Li Li O O O Pr Li Li", "tags": "01011100010100111110101100111011011000000010000101000001101110110101001122121222111121212111222212121112122211222112112212211112111212212221121211111111111111", "positions_angstrom": [[4.548, 9.423, 6.404], [9.829, 3.712, 9.365], [1.286, 8.733, 9.013], [2.399, 1.776, 9.452], [7.767, 2.054, 11.767], [5.493, 0.916, 12.609], [8.358, 1.677, 8.575], [8.595, 7.397, 7.868], [8.01, 4.345, 7.68], [4.077, 6.378, 10.372], [7.079, 8.586, 5.915], [2.183, 3.884, 12.948], [4.397, 6.359, 8.791], [4.321, 5.8, 7.295], [3.446, 0.719, 16.443], [6.661, 0.919, 11.498], [9.056, 8.781, 10.107], [1.355, 7.615, 12.72], [2.2, 8.542, 11.698], [0.946, 1.65, 8.557], [9.375, 7.404, 9.311], [2.76, 8.645, 8.326], [7.323, 9.945, 11.546], [7.76, 3.428, 12.854], [8.089, 6.135, 5.688], [7.242, 4.876, 6.335], [8.943, 8.087, 12.652], [2.039, 4.249, 11.408], [7.23, 2.455, 14.16], [6.336, 0.711, 5.433], [6.586, 6.933, 13.275], [3.25, 5.074, 10.764], [6.229, 2.314, 7.472], [9.997, 10.318, 18.375], [6.512, 4.27, 12.234], [0.662, 1.818, 6.946], [0.393, 9.435, 6.339], [3.767, 2.085, 8.406], [6.037, 2.273, 5.874], [2.039, 2.406, 6.37], [8.977, 3.139, 8.143], [6.831, 1.205, 8.472], [9.781, 0.371, 14.004], [0.237, 0.528, 6.04], [6.647, 10.227, 7.852], [4.456, 2.57, 5.734], [3.451, 2.866, 6.989], [8.815, 9.285, 11.65], [1.895, 8.942, 5.897], [5.843, 5.688, 12.583], [9.952, 2.892, 6.861], [6.951, 3.549, 5.363], [3.434, 4.455, 7.271], [9.718, 8.455, 5.745], [8.378, 7.651, 6.28], [6.097, 1.099, 9.928], [1.936, 2.936, 10.471], [3.227, 8.516, 6.752], [9.702, 0.019, 12.338], [1.311, 9.269, 10.528], [0.481, 10.052, 14.675], [3.613, 6.975, 6.424], [2.831, 9.572, 12.782], [5.469, 6.287, 11.125], [6.135, 9.835, 6.354], [8.939, 6.09, 10.166], [0.512, 7.299, 9.19], [10.703, 4.499, 15.587], [0.296, 9.447, 7.952], [5.799, 5.492, 6.729], [9.723, 4.736, 10.592], [3.051, 0.603, 10.276], [1.869, -0.154, 20.916], [5.704, 8.6, 20.437], [2.285, 1.807, 16.749], [0.501, -0.15, 22.389], [8.426, 7.045, 15.156], [9.706, 1.596, 22.017], [1.868, 6.846, 20.915], [9.706, 8.594, 22.019], [8.506, 8.569, 17.365], [1.515, 7.796, 17.972], [6.983, 6.505, 18.796], [9.648, 1.833, 16.969], [5.749, 6.849, 22.395], [5.422, 7.29, 14.873], [8.561, -0.154, 22.445], [1.963, 8.668, 14.488], [2.981, 1.596, 20.633], [7.993, 6.497, 16.927], [4.708, 5.413, 13.74], [8.427, 4.462, 14.007], [0.502, 6.849, 22.39], [8.561, 3.346, 22.444], [4.453, 8.594, 22.02], [7.118, 6.846, 20.921], [5.916, 6.205, 16.483], [0.454, 5.102, 20.432], [10.144, 8.345, 18.552], [8.229, 1.596, 20.633], [1.984, -0.135, 18.852], [9.934, 1.978, 13.984], [6.247, 0.721, 14.632], [1.869, 3.346, 20.916], [3.229, 8.912, 18.167], [8.56, 6.845, 22.446], [5.749, -0.152, 22.394], [8.23, 5.097, 20.632], [0.847, 7.167, 15.303], [0.783, 1.53, 18.212], [8.232, 8.595, 20.633], [5.75, 3.348, 22.395], [4.453, 5.095, 22.021], [9.859, 6.37, 17.957], [6.791, 1.354, 16.517], [4.454, 1.595, 22.022], [5.913, 1.898, 18.31], [4.384, 0.342, 17.74], [0.454, 8.6, 20.433], [5.703, 5.101, 20.438], [2.79, 5.035, 16.642], [0.501, 3.347, 22.388], [3.308, 3.347, 22.444], [8.378, -0.041, 14.814], [4.307, 1.359, 15.203], [9.079, 3.299, 15.527], [4.742, 3.561, 17.923], [7.118, -0.155, 20.922], [7.158, 0.184, 18.753], [1.453, 3.266, 18.82], [8.252, 4.515, 16.84], [3.309, -0.154, 22.444], [1.031, 5.887, 16.752], [0.454, 1.601, 20.431], [2.982, 8.596, 20.629], [4.064, 7.132, 18.477], [9.705, 5.096, 22.018], [7.117, 3.346, 20.921], [5.702, 1.601, 20.437], [5.24, 5.554, 18.339], [6.024, 9.222, 14.936], [3.308, 6.846, 22.443], [8.357, 0.09, 17.18], [2.981, 5.096, 20.631], [8.659, 4.471, 18.727], [9.103, 3.978, 11.842], [7.194, 3.246, 18.896], [4.473, 0.006, 9.389], [3.421, 3.821, 14.821], [3.319, 7.727, 10.835], [9.764, 1.968, 11.947], [2.901, 3.5, 17.773], [3.544, 7.583, 14.963], [0.692, 5.148, 11.146], [2.812, 9.716, 16.226], [9.916, 6.243, 13.597], [3.64, 0.578, 12.079], [7.849, 8.486, 14.154]]}, "notes_on_the_results": {"known_limit": "Where our DFT code holds a lanthanide's 4f shell in the core, it uses pslibrary's PAW files with an added f projector. That projector was set by agreement with VASP, so a repeat in VASP isn't wholly independent. "}, "run_times": ["melt and quench of 2 cells with the learned potential PET-MAD, 64 runs (158 atoms): 2,025 to 6,160 s each on 4 vCPUs (AMD EPYC, Intel Xeon).", "r²SCAN relaxation in our DFT code, 128 runs (158 atoms): 114 to 981 s each on 16 vCPUs (AMD EPYC, Intel Xeon).", "HSE06 single point in our DFT code, 4 runs (158 atoms): 711 to 928 s each on 16 vCPUs (Intel Xeon)."]}